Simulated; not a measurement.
{"formula": "La12SnGe5", "space_group": "Immm", "property": "orbital make-up of the electronic states", "method": {"name": "r²SCAN, with Löwdin's projections of the states", "program": "our DFT code", "known_error": "In our tests on 61 crystals, our DFT code and VASP agreed within 0.05 eV on a centre and 1 point on a share nine times in ten, but another choice of orbitals often changes a share by 10 to 60% of itself, and typically moves a centre by 0.1 eV, or by 0.3 for an early metal's d and 0.7 for a metal's p."}, "notes": ["Our DFT code projects the states on free atoms' orbitals, made orthogonal by Löwdin's method, and our own script averages over energy, so counts and shares are approximate.", "A shell's centre is the mean energy of the middle 80% of its filled states, over all its element's atoms, and its marks are the means around their 10% and 90% points. Its count includes its share of the bonds, so a formally empty shell has one too.", "Energies are from the Fermi level, and states are counted down to −12 eV, or −17 for La 5d, Sn 5s, Sn 5p, Ge 4s and Ge 4p. A shell may have gaps between its marks, so its centre is a mean and needn't be a level. Weight in a distant band can pull a mark far out, and the centre too.", "Densities of states are of both spins, and are converged to about 5%, except beside narrow peaks and in dips. Those at the Fermi level are averaged over about 0.1 eV, so beside a steep edge they take in its tail.", "The rest of the states lies in shells that aren't named, such as most elements' outer s, or in no orbital, as between the atoms. Most metals' empty p shells aren't projected on, so their neighbours' counts and shares take in part of that weight.", "The d shell of La is wide enough to take in part of the neighbours' states, so its weight in the filled states and at the Fermi level can be too high.", "The f shell of La is empty in the free atom, so its count is mixed in from other states, and its weight in the filled states and at the Fermi level depends much on the projection.", "These states are calculated without spin–orbit coupling, which would split Sn 5p.", "The remaining notes are on the crystal's structure and ground state.", "r²SCAN can give a metal moments that are too large, or that the real one lacks, and can choose the wrong order."], "caution": "The crystal's structure or ground state is in some doubt; see the notes after the results.", "values": {"filled_shells": {"La 5d": {"electrons_per_atom": 2.1, "centre_eV": -1.41, "lower_mark_eV": -4.5, "upper_mark_eV": -0.3}, "La 4f": {"electrons_per_atom": 0.1, "centre_eV": -1.19, "lower_mark_eV": -3.4, "upper_mark_eV": -0.2}, "Sn 5s": {"electrons_per_atom": 1.4, "centre_eV": -6.95, "lower_mark_eV": -7.3, "upper_mark_eV": -6.3}, "Sn 5p": {"electrons_per_atom": 3.0, "centre_eV": -1.64, "lower_mark_eV": -2.7, "upper_mark_eV": -1.0}, "Ge 4s": {"electrons_per_atom": 1.3, "centre_eV": -8.14, "lower_mark_eV": -9.4, "upper_mark_eV": -6.4}, "Ge 4p": {"electrons_per_atom": 2.8, "centre_eV": -2.09, "lower_mark_eV": -3.6, "upper_mark_eV": -1.0}}, "states_at_the_fermi_level_per_eV_per_atom": 0.69, "mean_states_per_eV_per_atom_in_ranges_from_the_fermi_level": {"−1.5 to 0 eV": 0.86, "−0.3 to 0 eV": 0.7, "0 to 0.3 eV": 0.93, "0 to 1.5 eV": 1.32}, "shares_at_the_fermi_level_percent": {"La 5d": 80, "La 4f": 7, "Ge 4p": 4, "Sn 5p": 1, "the rest": 7}, "states_at_the_fermi_level_per_eV_per_atom_of_its_element": {"La 5d": 0.83, "La 4f": 0.071, "Sn 5s": 0.006, "Sn 5p": 0.094, "Ge 4s": 0.008, "Ge 4p": 0.11}}, "structure": {"cell": {"a": 9.87, "b": 10.283, "c": 11.072}, "sites": [["La", "8l", 0, 0.1957, 0.2669], ["La", "8m", 0.2901, 0, 0.1793], ["La", "8n", 0.2327, 0.3159, 0], ["Sn", "2a", 0, 0, 0], ["Ge", "2c", 0.5, 0.5, 0], ["Ge", "4h", 0, 0.3746, 0.5], ["Ge", "4j", 0.5, 0, 0.3853]], "relaxed_in": "r²SCAN", "starting_structure": "a calculated one from the Alexandria database"}, "ground_state": {"method": "r²SCAN", "program": "our DFT code", "energy_above_hull_meV_per_atom": 75, "magnetic_order": "antiferromagnetic", "kind_of_order_is_decided_in_this_method": false}, "notes_on_the_results": {"notes": ["Within 1.5 eV of the Fermi level the density of states, per eV and atom and averaged over about 0.1 eV, is highest (2.38) at the upper end of that range. Within 1.5 eV of the Fermi level it is lowest (0.48) at −0.75 eV.", "The remaining notes are on the crystal's structure and ground state.", "The magnetic order is undecided, since the lowest states are too close to rank with confidence.", "In its magnetic order, a distortion shifts atoms by up to 0.01 Å, which is averaged out in the structure that is given."]}, "run_times": {"this_property": ["Our DFT code, r²SCAN single point with density of states (36 atoms, 75 k-points, 320-point k-mesh for the density of states, spin-polarised): 19 min on 16 vCPUs (Intel Xeon)."]}}